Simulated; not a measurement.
{"formula": "Sr2Ni15Cu2", "space_group": "R-3m", "property": "magnetic ground state among collinear orders", "method": {"name": "r²SCAN", "program": "dft", "known_error": "On metals of V to Ni other than oxides and halides in our tests, it told rightly whether a magnet has a net moment or is an antiferromagnet in 82 of 96, made strong magnets' net moments 14% too large on average, and gave moments to 13 of 22 that have no magnetic order. Its competing phases and elements may have used any of our builds. Put on one zero, their energies agreed within 0.13 meV per atom in nine of ten, but about one magnetic run in fifty ended in another state."}, "notes": ["The moments are spins alone, and a site's is that within a sphere whose radius is about 0.4 of its atom's shortest bond.", "A label such as Ni1 counts that element's sites, in the structure's order.", "Moments that are too large can reverse the polarisation's sign, as they do in iron.", "In our tests r²SCAN made most magnetic metals' net moments too large, a few by over half. A weak moment can be several times too large, and even a large one may not be real."], "caution": "Some of these results are doubtful; see the notes after them.", "structure": {"cell": {"a": 8.41, "c": 12.016}, "sites": [["Sr", "6c", 0, 0, 0.3455], ["Ni", "9d", 0.5, 0, 0.5], ["Ni", "18f", 0.2857, 0, 0], ["Ni", "18h", 0.1629, 0.8371, 0.1783], ["Cu", "6c", 0, 0, 0.0981]], "relaxed_in": "r²SCAN", "starting_structure": "a calculated one from the Alexandria database"}, "values": {"magnetic_order": "ferromagnetic", "kind_of_order_is_decided_in_this_method": true, "net_moment_μB_per_formula_unit": 8.44, "magnetisation_T": 0.4, "site_moments_μB": {"Sr": -0.05, "Ni1": 0.63, "Ni2": 0.69, "Ni3": 0.63}, "spin_polarisation_at_fermi_level_percent": -70, "list_of_orders": [{"order": "parallel spins", "energy_meV_per_magnetic_atom": 0}, {"order": "spins opposed in half of the Ni1–Ni2 pairs at 2.36 Å, none of the Ni1–Ni3 pairs at 2.40 Å and all of the Ni3–Ni3 pairs at 3.73 Å (0.3 to 0.6 μB on Ni)", "energy_meV_per_magnetic_atom": 40}, {"order": "spins opposed in none of the Ni1–Ni3 pairs at 2.40 Å and all of the Ni3–Ni3 pairs at 3.73 Å (0.6 μB on only 3/5 of the Ni)", "energy_meV_per_magnetic_atom": 40}]}, "ground_state": {"method": "r²SCAN", "program": "dft", "energy_above_hull_meV_per_atom": 44}, "notes_on_the_results": {"notes": ["By their coarse meshes of k-points, the list's energies can be several meV off.", "The polarisation is averaged over about 0.1 eV, and is negative since it favours the minority spin.", "This is the lowest state found from 12 collinear starts. The list's distances and energies, per Ni, are from rougher runs with fewer k-points, on the structure relaxed from parallel spins. With the two compared states relaxed and with the full k-points, the best other state lies 38 meV per Ni higher. The list leaves out further states, from +41 up."]}}